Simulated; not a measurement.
{"formula": "Y2GeO5", "space_group": "Pnma", "property": "large polarons", "method": {"name": "r²SCAN, by Fröhlich's model and Feynman's solution of it, from the band masses, the Born charges and the vibrations at Γ", "program": "dft", "known_error": "In our tests on six simple semiconductors and halides, the electrons' coupling lay within 20% of the value that follows from measurements in five (listed by Devreese, arXiv:cond-mat/0004497) and was half of it in CuCl (whose measured phonon we took from memory), and holes, edges of d or f bands and compounds of Pb, Bi or Po weren't tested."}, "notes": ["Masses are in electron masses, at the polar phonons' energy from each band edge, and α is the Fröhlich coupling. The model leaves out short-range forces, which can trap a carrier whatever its α.", "Here k is in the reciprocal vectors of the cell that is given.", "The remaining notes are on the crystal's structure and ground state.", "The gap in r²SCAN is typically 20 to 30% too narrow, by our tests."], "values": {"electron_frohlich_coupling": 1.85, "electron_polaron_binding_meV": 136, "electron_polaron_mass_m_e": 0.71, "hole_frohlich_coupling": 5.13, "hole_polaron_binding_meV": 394, "hole_polaron_mass_m_e": null, "mean_longitudinal_polar_phonon_meV": 72}, "structure": {"cell": {"a": 10.272, "b": 3.696, "c": 11.009}, "sites": [["Y", "4c", 0.107, 0.25, 0.2189], ["Y", "4c", 0.1365, 0.25, 0.5552], ["Ge", "4c", 0.1781, 0.25, 0.877], ["O", "4c", 0.0123, 0.25, 0.8437], ["O", "4c", 0.224, 0.25, 0.0352], ["O", "4c", 0.2609, 0.25, 0.7305], ["O", "4c", 0.2689, 0.25, 0.3794], ["O", "4c", 0.4918, 0.25, 0.1049]], "relaxed_in": "r²SCAN", "starting_structure": "a calculated one from the Alexandria database"}, "ground_state": {"method": "r²SCAN", "program": "dft", "energy_above_hull_meV_per_atom": 0, "magnetic_order": "none"}, "notes_on_the_results": {"notes": ["ε∞ is 3.71 and ε₀ is 12.8, and 1/ε∞ − 1/ε₀, as a mean over directions, is 0.191. The longitudinal polar modes that screen most lie between 52 and 91 meV.", "Electrons, at Γ: the conductivity mass is 0.50, and α uses ⟨√m⟩² = 0.49. Summed over the polar modes, α is 1.85, and with a mean phonon of 72 meV the length √(ħ/2mω) is 10.5 Å. The polaron is bound by 136 meV, and its mass is 0.71.", "Holes, at a point near k = (0.33, 0.38, 0): the conductivity mass is 3.6, and α uses ⟨√m⟩² = 3.7, over 2 bands. Summed over the polar modes, α is 5.13, and with a mean phonon of 71 meV the length √(ħ/2mω) is 3.8 Å. The polaron is bound by 394 meV, and its mass is 31. With the band's anisotropy, the coupling adds to the polaron's mass, to first order, as α = 6.99 would in a round band. The bands' mixing, which is left out, would make the polaron heavier. By direction and band, the masses run from about 1.3 to 93 or more, so one mass stands for them only roughly. The polaron's mass counts as no value, since at so strong a coupling it rises steeply with any error in α, and the carrier may trap itself.", "Each band within 0.12 eV of an edge is calculated out to 0.4 Å⁻¹ from it, and interpolated smoothly between the calculated directions. The conductivity mass is from the carriers' mean squared speed in those bands, by Boltzmann's weights. Their kT is set to two fifths of the phonons' energy, so that a parabolic band's current would be carried at that energy.", "For the coupling and the range of masses, a band is taken as a parabola in each direction, which understates α and the polaron's mass where it flattens further out. Where it doesn't reach the phonons' energy, the parabola is fitted where it comes nearest to that, and is rough. In the coupling, a split-off band counts by its Boltzmann factor at 300 K, or is left out if it's over 0.04 eV away and flat in some direction. A polaron's mass is the conductivity mass times the factor that Feynman's whole solution gives for the ellipsoid that best fits its band."]}, "run_times": {"this_property": ["r²SCAN DFPT Γ-point phonons, permittivity and Born charges with their ground state (32 atoms, 24 k-points, further k-points of its own for the field's response): 1.7 min on 16 vCPUs (Intel Xeon).", "r²SCAN single point with band energies, 2 runs (32 atoms, 24 k-points): 17 s (bands at 56 k-points) and 35 s (bands at 196 k-points) on 16 vCPUs (AMD EPYC).", "Together these used 41 vCPU-minutes."]}}